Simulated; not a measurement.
{"formula": "Cu2HgSiTe3Se", "space_group": "Cm", "property": "point defect", "of": {"defect": "Cr on Cu's site"}, "method": {"name": "r²SCAN+rVV10 supercell at one k-point, searched from several starting structures in PBEsol, corrected for its size, and set against HSE06's band edges", "program": "VASP 6.6.1, with our DFT code for the band edges and the permittivity, and pydefect 0.10.1 for the correction", "known_error": "Twenty-nine levels of Ti to Cu, nearly all in tetrahedral semiconductors, were 0.2 eV from measured ones on average, but both in gaps of over 3.5 eV were 0.8 too high; formation energies were 0.5 eV off for Schottky and Frenkel pairs, nearly all in halides, and a like calculation of neutral oxygen vacancies was 0.8 eV off."}, "notes": ["Only the nearest neighbours are listed, so longer bonds may be left out.", "The remaining notes are on the crystal's structure and ground state.", "r²SCAN+rVV10 puts Cu's and Ag's filled d levels too high, so such a compound's gap is typically 0.6 to 1.1 eV too narrow, and can close.", "With spin–orbit coupling a gap in r²SCAN+rVV10 is usually too narrow, so it needn't be nearer the real one than the gap without."], "caution": "Some of these results are doubtful; see the notes after them.", "structure": {"cell": {"a": 8.51, "b": 8.543, "c": 7.121, "beta": 126.05}, "sites": [["Cu", "4b", 0, 0.2365, 0], ["Hg", "2a", 0.5011, 0, 0.4891], ["Si", "2a", 0.0069, 0, 0.4757], ["Te", "2a", 0.6368, 0, 0.2091], ["Te", "4b", 0.1328, 0.2275, 0.7585], ["Se", "2a", 0.0989, 0, 0.2275]], "relaxed_in": "r²SCAN+rVV10", "starting_structure": "a calculated one from the Open Quantum Materials Database"}, "values": {"host_band_gap_eV": 0.7, "stable_charges": [1, 0], "further_charges_may_be_stable": true, "transition_levels": [{"charges": "+1/0", "above_valence_band_eV": 0.48, "below_conduction_band_eV": 0.22}], "formation_energy_with_fermi_level_at_valence_band_top_eV": {"+1": 1.17, "0": 1.64}, "formation_energy_with_fermi_level_in_mid_gap_eV": 1.52, "growth_for_these_energies": {"favours_the_defect": "most", "chemical_potentials_from_elements_at_0_K_eV": {"Cr": -1.24, "Cu": -0.04}, "in_equilibrium_with": ["the phases into which the crystal would decompose, in its place", "solid Cu₄Si from our own calculations", "solid Cu₇Te₄ from OQMD", "solid SiSe₂ (structure by analogy)", "solid Cu₃SiTe₄ from Alexandria", "solid CuCr₂Se₄ from the Materials Project"]}, "unpaired_electrons": {"+1": 4, "0": 5}, "capture_of_a_carrier": {"charge_before": 0, "captures": "hole", "zero_phonon_line_eV": 0.48, "relaxation_energy_eV": 0.07, "mean_phonon_energy_meV": null, "huang_rhys_factor": null, "classical_barrier_to_nonradiative_capture_eV": null, "emission_peak_if_radiative_eV": 0.41, "emission_width_at_300_K_eV": 0.14}}, "ground_state": {"method": "r²SCAN+rVV10", "program": "our DFT code", "energy_above_hull_meV_per_atom": 23, "magnetic_order": "none"}, "notes_on_the_results": {"notes": ["Charges from +3 to −1 were calculated, in a supercell of 48 atoms whose images lie 11.1 Å apart. There, at one mean-value k-point, away from Γ, VASP relaxed 29 defect structures with PBEsol, and then, with r²SCAN+rVV10, the best at each charge that the defect held. A relaxation stops, often at its first step in the second functional, once it is predicted to gain under 4 meV more in the first or 8 meV in the second, and that gain is counted. One that runs out of steps may have up to 50 meV left. The size correction (after Kumagai and Oba) uses a static permittivity of 12.6 to 16.6 by axis, from our DFT code's perturbation theory with r²SCAN. That functional gives this crystal a direct gap of only 0.27 eV, so the permittivity is a rough one, from a coarse k-mesh that avoids the points of high symmetry.", "Aligned by the mean electrostatic potential, HSE06's valence-band top lies 0.43 eV below r²SCAN+rVV10's, and its conduction-band bottom 0.14 eV above r²SCAN+rVV10's, whose gap is 0.14 eV with the supercell's settings. Spin–orbit coupling is left out, and may narrow that gap by up to a few tenths of an eV. Unless it is said below, a deep level stays put while those edges move, so its depth changes by that edge's shift.", "At a charge of +1, with four unpaired electrons and 89% of the atoms' spin on one Cr, it has 1 Se at 2.48 Å and 3 Te at 2.70 Å, where Cu had 1 Se at 2.41 Å and 3 Te at 2.56 Å. At a charge of 0, with five unpaired electrons and 91% of the atoms' spin on one Cr, it has 1 Se at 2.51 Å and 3 Te at 2.70 Å, where Cu had 1 Se at 2.41 Å and 3 Te at 2.56 Å.", "These energies put the crystal 23 meV per atom above its competing phases of other formulas, which is within the functional's error, so it is taken as level with them, which narrows the chemical potentials' range or fixes them.", "At a charge of 0 the defect can capture a hole from the valence-band top, which frees 0.48 eV. The atoms then move, by 2.4 amu^½ Å in mass-weighted distance, and give 0.07 eV to phonons, so the emission peaks at 0.41 eV. Of that relaxation, 0.03 eV is the correction for the cell's size, mostly for the ions' polarisation beyond it. The motion and its forces are only those within the cell. They relax too little within the cell for the phonons' energy to be told from noise, but by a classical estimate the band is 0.14 eV wide at half its height at 300 K. As it came, that energy is 22 meV, for a Huang–Rhys factor of 3.2, which is only for information. The two states' parabolas cross 0.60 eV up, which is the classical barrier to capture without light. Any error in HSE06's gap passes into these energies. This isn't the light of a transition within Cr's own d or f shells, which wasn't calculated. With so little relaxation the barrier can't be told from noise either. In our tests in GaN, this method's emission peaks were 0.15 to 0.9 eV too low.", "Where Cr has a partly filled d or f shell, its levels are less sure, since r²SCAN misplaces such a shell. At a charge of +3 a state with four unpaired electrons lay lowest in PBEsol, but had some of its charge in a band. So the one that was kept, with two unpaired electrons, may be an excited state, and that charge more stable than it seems.", "These numbers aren't settled, and are only for information. With the Fermi level at the valence-band top, the formation energy came out at 1.98 eV at a charge of +2.", "With the Fermi level at the valence-band top, the formation energy is 2.60 eV at a charge of +3 and 5.03 eV at −1. By these runs those charges are never stable, and in a larger cell the defect may not keep them."]}, "run_times": {"this_property": ["Our DFT code, r²SCAN single point, 2 runs (8 atoms): 12 s (48 k-points) and 28 s (200 k-points) on 4 vCPUs (AMD EPYC).", "Our DFT code, r²SCAN single point with band energies (8 atoms, 5×5×5 k-mesh, bands at 172 k-points): 15 s on 16 vCPUs (AMD EPYC).", "Our DFT code, r²SCAN single point with band energies, 3 runs (8 atoms): from 11 s (100 k-points, bands at 4 k-points) to 20 s (5×5×5 k-mesh, bands at 5 k-points) on 4 vCPUs, summing to 51 s.", "Our DFT code, HSE06 single point with band energies, 2 runs (8 atoms, 75 k-points): 2.1 min (bands at 2 k-points) and 2.1 min (bands at 5 k-points) on 16 vCPUs (AMD EPYC).", "Our DFT code, HSE06 single point (8 atoms, 75 k-points): 81 s on 16 vCPUs (AMD EPYC).", "Our DFT code, r²SCAN DFPT permittivity and Born charges with their ground state (8 atoms, 45 k-points): 13 min on 4 vCPUs (Intel Xeon 6975P-C).", "Our DFT code, r²SCAN DFPT Γ-point phonons with their ground state (8 atoms, 45 k-points): 39 min on 4 vCPUs (AMD EPYC 9R45).", "pydefect, finite-size charge corrections, 33 runs: 2 to 3 s each on 4 vCPUs, summing to 83 s.", "Its runs, timed or not, include those on the perfect crystal, and any on an element, but not those behind its hull of competing phases."]}}